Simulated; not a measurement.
{"formula": "MgSiAsP", "space_group": "I2_12_12_1", "property": "point defect", "of": {"defect": "C on As's site"}, "method": {"name": "HSE06 supercell at one k-point, with the atoms held where r²SCAN left them after a search in PBEsol, and corrected for its size", "program": "VASP 6.6.1, with our DFT code for the band gap and the permittivities, and pydefect 0.10.1 for the correction"}, "notes": ["Charges from +1 to −1 were calculated, in a supercell of 48 atoms whose images lie 10.6 Å apart. There, at one mean-value k-point, away from Γ, VASP relaxed nine defect structures with PBEsol, and then, with r²SCAN, the best at each charge that the defect held. A relaxation stops, often at its first step in the second functional, once it is predicted to gain under 4 meV more in the first or 8 meV in the second, and that gain is counted. One that runs out of steps may have up to 50 meV left. The size correction (after Kumagai and Oba) uses a static permittivity of 10.3 to 10.7 by axis.", "Only the nearest neighbours are listed, so longer bonds may be left out.", "The remaining notes are on the crystal's structure and ground state.", "The gap in r²SCAN is typically 20 to 30% too narrow, by our tests."], "caution": "Some of these results are doubtful; see the notes after them.", "structure": {"cell": {"a": 5.78, "b": 5.853, "c": 10.44}, "sites": [["Mg", "4c", 0, 0.25, 0.1172], ["Si", "4c", 0, 0.25, 0.621], ["As", "4a", 0.2838, 0, 0.25], ["P", "4b", 0.25, 0.5452, 0]], "relaxed_in": "r²SCAN", "starting_structure": "a calculated one, made by putting other elements into a structure from the Materials Project or the Crystallography Open Database and relaxing it with the learned potential PET-OMat"}, "values": {"host_band_gap_eV": 1.89, "stable_charges": null, "transition_levels": [{"charges": "+1/-1", "above_valence_band_eV": null, "below_conduction_band_eV": null}]}, "ground_state": {"method": "r²SCAN", "program": "our DFT code", "energy_above_hull_meV_per_atom": 5, "magnetic_order": "none"}, "notes_on_the_results": {"notes": ["VASP then ran HSE06 on two of the defect's structures and on the perfect cell, with the atoms held. Those are the states that were stable in r²SCAN or might become so, and the hybrid hasn't tested any other charge. The valence-band top is the perfect cell's highest level, moved by r²SCAN's step from its k-point to the true top, and the gap of 1.9 eV is HSE06's by our DFT code.", "The study in r²SCAN has these doubts. At a charge of +1, but for the move of the valence-band top to HSE06's, holes are bound hardly more deeply than in the perfect crystal, if at all, and may lie on the host. So that charge isn't counted. Whether a charge more positive than −1 is stable isn't known, since that turns on an energy that this method can't give. The hybrid ran only on its structures, so a level beside a charge of +1 isn't settled here either.", "As the Fermi level rises through the gap, the defect's charge seems to go from +1 to −1. (+1/−1) isn't settled, and came out 0.30 eV above the valence-band top and 1.59 eV below the conduction-band bottom. It takes more than one electron at once (negative U), and there the charge 0 lies 0.25 eV higher by a hydrogen-like estimate.", "Counting from the valence-band top, the study from r²SCAN's energies, in the same gap, has (+1/−1) at 0.24 eV. Not all of that study's levels are settled.", "At a charge of −1, it has 2 Si at 1.85 Å and 2 Mg at 2.23 Å, where As had 2 Si at 2.35 Å and 2 Mg at 2.60 Å. At a charge of +1, it has 2 Si at 1.80 to 1.84 Å and 2 Mg at 2.22 Å, where As had 2 Si at 2.35 Å and 2 Mg at 2.60 Å, and 2 P atoms have moved 0.7 Å off their sites, and two P have formed a bond of 2.30 Å."], "on_the_method": {"known_error": "Only two deep acceptors' levels were checked, which were 0.06 and 0.13 eV deeper than measured."}}, "run_times": {"this_property": ["Our DFT code, r²SCAN single point (8 atoms, 72 k-points): 10 s on 4 vCPUs (AMD EPYC).", "Our DFT code, HSE06 single point with band energies (8 atoms, 4×4×4 k-mesh, bands at 3 k-points): 42 s on 16 vCPUs (AMD EPYC).", "Our DFT code, r²SCAN single point with band energies (8 atoms, 5×5×5 k-mesh, bands at 4 k-points): 11 s on 4 vCPUs (AMD EPYC).", "Our DFT code, r²SCAN DFPT Γ-point phonons, permittivity and Born charges with their ground state (8 atoms, 96 k-points, further k-points of its own for the field's response): 31 s on 16 vCPUs (AMD EPYC).", "pydefect, finite-size charge corrections, 11 runs: 2 to 3 s each on 4 vCPUs, summing to 27 s.", "Its runs, timed or not, include those on the perfect crystal, and the semilocal search for the defect's structures."]}}